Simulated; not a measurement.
{"formula": "LaNi2Ga2", "space_group": "P4/nmm", "property": "electric field gradients and quadrupole couplings", "method": {"name": "r²SCAN", "program": "our DFT code", "known_error": "In our tests on 74 crystals, 83 quadrupole couplings of various elements lay typically 10% from the measured ones, and within 25% four times in five, though small ones can be far off."}, "notes": ["The gradients are for atoms at rest. Vzz is the tensor's principal value of largest size. A coupling is the size of eQVzz/h, for the isotope's tabulated quadrupole moment Q (Stone, IAEA, INDC(NDS)-0833, 2021). A site's number counts its element's sites in the structure's order."], "caution": "Some of these results are doubtful; see the notes after them.", "values": {"sites": {"La": {"Vzz_1e21_V_per_m2": 1.48, "asymmetry": 0.0, "isotope": "139La", "quadrupole_coupling_size_MHz": 7.37, "highest_NQR_line_MHz": 1.58}, "Ni1": {"Vzz_1e21_V_per_m2": 3.13, "asymmetry": 0.0, "isotope": "61Ni", "quadrupole_coupling_size_MHz": 12.3, "highest_NQR_line_MHz": 6.13}, "Ni2": {"Vzz_1e21_V_per_m2": -1.39, "asymmetry": 0.0, "isotope": "61Ni", "quadrupole_coupling_size_MHz": 5.46, "highest_NQR_line_MHz": 2.73}, "Ga1": {"Vzz_1e21_V_per_m2": -1.85, "asymmetry": 0.0, "Vzz_axis": "along c", "isotope": "69Ga", "quadrupole_coupling_size_MHz": 7.65, "highest_NQR_line_MHz": 3.83}, "Ga2": {"Vzz_1e21_V_per_m2": -1.61, "asymmetry": 0.0, "Vzz_axis": "along c (towards a neighbouring Ni)", "isotope": "69Ga", "quadrupole_coupling_size_MHz": 6.66, "highest_NQR_line_MHz": 3.33}}}, "structure": {"origin_choice": 2, "cell": {"a": 4.254, "c": 9.577}, "sites": [["La", "2c", 0.25, 0.25, 0.2439], ["Ni", "2a", 0.75, 0.25, 0], ["Ni", "2c", 0.25, 0.25, 0.6285], ["Ga", "2b", 0.75, 0.25, 0.5], ["Ga", "2c", 0.25, 0.25, 0.8824]], "relaxed_in": "r²SCAN", "starting_structure": "a calculated one from the Open Quantum Materials Database"}, "ground_state": {"method": "r²SCAN", "program": "our DFT code", "energy_above_hull_meV_per_atom": 9, "magnetic_order": "none"}, "notes_on_the_results": {"notes": ["By Löwdin's projections, Ga1's p orbital along the axis of Vzz holds 0.81 electrons, and the two across it 0.75 each on average; Ga2's p orbital along the axis of Vzz holds 0.86 electrons, and the two across it 0.82 each on average. These counts move charge from anions to cations, so they compare only between sites with like neighbours, and to about 0.03 electron. In our tests an imbalance of under 0.2 electron followed the gradient poorly.", "The gradient at Ni1 and Ni2 is less sure than the known error says. In our repeats of gradients over 0.3 × 10²¹ V/m² that passed our other checks, our DFT code's and VASP's sizes differed by over a quarter at 17 of 48 sites of Ni and 12 of 44 of Ir, against 4% of all others.", "At La, Ni1 and Ni2, a coarser mesh of k-points may change the gradient by up to a quarter, or by 0.04 × 10²¹ V/m² where it is small."]}, "run_times": {"this_property": ["Our DFT code, r²SCAN single point with electric field gradients, 2 runs (10 atoms): 16 s (1,152 k-points) and 24 s (2,352 k-points) on 16 vCPUs (AMD EPYC).", "Our DFT code, r²SCAN single point (10 atoms, 512 k-points): 35 s on 4 vCPUs (AMD EPYC).", "Together these used 13 vCPU-minutes."]}}